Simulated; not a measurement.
{"formula": "Ba2SrF8", "space_group": "C2/m", "property": "magnetocrystalline anisotropy and orbital moments", "method": {"name": "r²SCAN with spin–orbit coupling, by second variation with a local stand-in for r²SCAN's exchange–correlation kernel in the spins' response", "program": "dft", "known_error": "Our tests hardly cover such a crystal, and so don't give its error."}, "notes": ["These values belong to the calculated collinear order, which may well not be the real one, and another order would have others.", "Orbital moments are means over a site's atoms, within atomic spheres, in second variation, and positive where parallel to the atom's spin.", "The finest k-mesh has 240 points, with 188 empty bands and a smearing of 0.05 eV.", "The remaining notes are on the crystal's structure and ground state.", "Where the moments lie on non-metals, the gap in r²SCAN can be far narrower than a hybrid functional's.", "r²SCAN can choose the wrong magnetic order, or give one to a crystal that really has none."], "caution": "Some of these results are doubtful; see the notes after them.", "structure": {"cell": {"a": 13.458, "b": 4.459, "c": 6.222, "beta": 112.68}, "sites": [["Ba", "4i", 0.3196, 0, 0.3222], ["Sr", "2a", 0, 0, 0], ["F", "4i", 0.1468, 0, 0.4189], ["F", "4i", 0.159, 0, 0.9004], ["F", "4i", 0.3553, 0, 0.8248], ["F", "4i", 0.4874, 0, 0.7543]], "relaxed_in": "r²SCAN", "starting_structure": "a calculated one from the Alexandria database"}, "values": {"anisotropy_constant_MJ_per_m3": 0.037, "anisotropy_energy_meV_per_magnetic_atom": 0.01, "easy_axis": "[1 0 −0.40]", "hard_axis": "b", "direction_is_clear_of_the_known_error": false, "orbital_moments_μB": {"spins along [1 0 −0.40]": {"F4": 0.0, "F3": 0.0}, "spins along [104]": {"F4": 0.003, "F3": 0.006}}}, "ground_state": {"method": "r²SCAN", "program": "dft", "energy_above_hull_meV_per_atom": 33, "magnetic_order": "antiferromagnetic", "kind_of_order_is_decided_in_this_method": false}, "notes_on_the_results": {"notes": ["In the calculated order, spins are parallel out to 2.94 Å, and opposed in all of the F4–F4 pairs at 3.31 Å and in none of the F3–F3 pairs at 3.66 Å. An element's sites are numbered as they come in the structure. The real crystal's pattern can be another.", "These values may be far off, even in sign, since it is an insulator in which F's moment isn't that of a d shell.", "Spin–orbit coupling is added to the collinear state by second variation. In r²SCAN the spin moments within atomic spheres are F4 ±0.39, F3 ±0.55 μB. Without spin–orbit coupling, and on a rough k-mesh, the gap is about 1.2 eV.", "The easiest direction comes out as [1 0 −0.40]. Spins along [104] cost 0.0100 meV per magnetic atom more, and along b, the hardest, 0.0109. The barrier between the first two is K = 0.0371 MJ/m³. K is less than semilocal functionals usually miss by in an insulator, so which direction is easier isn't settled.", "In meV per magnetic atom, the energy along [104] less that along [1 0 −0.40] is made of +0.0065 from spin–orbit coupling in second variation and +0.0034 from the dipolar fields of every atom's moment, an anion's too (without a sample's shape). Half the change in each element's spin–orbit energy is Ba −0.0012, Sr +0.0000, F +0.0078. That splits what two elements cause together equally between them, and would add up to the first part if second order were exact.", "The anisotropy is for 0 K, and includes the dipolar energy. We haven't tested the orbital moments against measurements. The anisotropy belongs to the distorted crystal, and can be quite different in space group Immm, with which the relaxation began.", "The remaining notes are on the crystal's structure and ground state.", "The crystal's relaxation began in space group Immm with 11 atoms in the primitive cell, and didn't keep that symmetry.", "The magnetic order is undecided, since the lowest states are too close to rank with confidence.", "The gap depends on the order: in r²SCAN and on the same k-points, another state, with a net moment of 2.0 μB per formula unit, has a gap that is 0.07 eV narrower."]}, "run_times": {"this_property": ["r²SCAN single point with force-theorem magnetic anisotropy, 2 runs (22 atoms, 30 k-points, spin-polarised): 35 s and 89 s (240-point k-mesh for the non-self-consistent bands) on 16 vCPUs (AMD EPYC).", "pymatgen, Ewald sums of magnetic dipoles: 1 s on 4 vCPUs (AMD EPYC).", "Together these used 33 vCPU-minutes."]}}